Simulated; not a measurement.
{"formula": "KScSnBr6", "space_group": "P-31c", "property": "Bader charges", "method": {"name": "r²SCAN+rVV10, with Bader's analysis of the density", "program": "our DFT code", "known_error": "In our tests on over 100 crystals, our DFT code's and VASP's mean charges of an element differed by 0.01 e in the median, and by about 0.3 e at most, in perchlorates, where our DFT code's match a calculation with all the electrons."}, "notes": ["A Bader charge is not an oxidation state: in a salt it's usually smaller, and in an alloy it also counts how the atoms share the space.", "Our own script averages the atoms' charges, and gives any maximum of the density on a bond between two like atoms of a non-metal or metalloid to those atoms.", "The values leave out spin–orbit coupling.", "The remaining notes are on the crystal's structure and ground state.", "The gap of a halide in r²SCAN+rVV10 is typically 25 to 35% too narrow, by our tests."], "structure": {"cell": {"a": 7.326, "c": 13.312}, "sites": [["K", "2b", 0, 0, 0], ["Sc", "2c", "1/3", "2/3", 0.25], ["Sn", "2d", "2/3", "1/3", 0.25], ["Br", "12i", 0.0313, 0.3818, 0.1331]], "relaxed_in": "r²SCAN+rVV10", "starting_structure": "a calculated one from the Alexandria database"}, "values": {"mean_charges_e": {"K": 0.86, "Sc": 1.92, "Sn": 1.23, "Br": -0.67}, "mean_basin_volumes_Å3": {"K": 22.0, "Sc": 10.4, "Sn": 23.4, "Br": 41.2}}, "ground_state": {"method": "r²SCAN+rVV10", "program": "our DFT code", "energy_above_hull_meV_per_atom": 29, "magnetic_order": "none"}, "notes_on_the_results": {"notes": ["The basins leave out 2% of the cell, where the density is under 0.001 electrons per bohr³."]}, "run_times": {"this_property": ["Our DFT code, r²SCAN+rVV10 single point with Bader charges (18 atoms, 75 k-points): 14 s on 16 vCPUs (Intel Xeon)."]}}